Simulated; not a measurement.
{"formula": "Sc2(CO3)3", "space_group": "I2_13", "property": "electronic permittivity and Born charges", "method": {"name": "HSE06 perturbation theory, with the ions held, on the structure from r²SCAN", "program": "dft", "known_error": "In our tests of HSE06 on 19 crystals without moments, the electronic permittivity was typically 2% from the measured one, and at worst 35% too low."}, "notes": ["The indices and the reflectance, at normal incidence, hold well below the gap and above the vibrations, and the polarisability is by Clausius and Mossotti's relation.", "Tensors have x along a and y in the plane of a and b, and a Born tensor is that of the atom at its site's listed position, with a row for each direction of the field. An element's sites are numbered in the structure's order.", "The remaining notes are on the crystal's structure and ground state.", "The gap in r²SCAN is typically 20 to 30% too narrow, by our tests."], "caution": "Some of these results are doubtful; see the notes after them.", "structure": {"cell": {"a": 8.806}, "sites": [["Sc", "8a", 0.0421, 0.0421, 0.0421], ["C", "12b", 0.3556, 0, 0.25], ["O", "12b", 0.498, 0, 0.25], ["O", "24c", 0.0173, 0.1249, 0.2824]], "relaxed_in": "r²SCAN", "starting_structure": "a guess, made by putting other elements into another crystal's structure, and relaxing or resizing it with learned potentials"}, "values": {"electronic_permittivity": 2.84, "refractive_index": 1.68, "principal_refractive_indices": [1.684, 1.684, 1.684], "birefringence": 0.0, "reflectance_below_the_gap": 0.065, "electronic_polarisability_Å3_per_formula_unit": 15.5, "electronic_permittivity_tensor": [[2.84, 0, 0], [0, 2.84, 0], [0, 0, 2.84]], "born_charges_e": [{"site": "Sc", "mean": 3.87, "tensor": [[3.87, -0.17, -0.27], [-0.27, 3.87, -0.17], [-0.17, -0.27, 3.87]]}, {"site": "C", "mean": 2.25, "tensor": [[2.58, 0, 0], [0, 0.55, -0.58], [0, -0.4, 3.63]]}, {"site": "O1", "mean": -1.42, "tensor": [[-1.86, 0, 0], [0, -0.56, 0.26], [0, 0.18, -1.85]]}, {"site": "O2", "mean": -1.7, "tensor": [[-0.66, 0.4, 0.13], [0.24, -2.59, -0.44], [0.09, -0.51, -1.87]]}]}, "ground_state": {"method": "r²SCAN", "program": "dft", "energy_above_hull_meV_per_atom": 0, "magnetic_order": "none"}, "notes_on_the_results": {"notes": ["The structure's stability wasn't tested in HSE06. In r²SCAN a vibration at Γ is imaginary, at 136i cm⁻¹."]}, "run_times": {"this_property": ["HSE06 single point (28 atoms, 2×2×2 k-mesh): 12 s on 16 vCPUs (AMD EPYC).", "HSE06 DFPT permittivity and Born charges with their ground state (28 atoms, 2×2×2 k-mesh, further k-points of its own for the field's response): 44 s on 16 vCPUs (AMD EPYC).", "Together these used 15 vCPU-minutes."]}}